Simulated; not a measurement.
{"formula": "Cs2HgCl2F2", "space_group": "I4/mmm", "property": "Bader charges", "method": {"name": "r²SCAN+rVV10, with Bader's analysis of the density", "program": "our DFT code", "known_error": "In our tests on over 100 crystals, our DFT code's and VASP's mean charges of an element differed by 0.01 e in the median, and by about 0.3 e at most, in perchlorates, where our DFT code's match a calculation with all the electrons."}, "notes": ["A Bader charge is not an oxidation state: in a salt it's usually smaller, and in an alloy it also counts how the atoms share the space.", "Our own script averages the atoms' charges, and gives any maximum of the density on a bond between two like atoms of a non-metal or metalloid to those atoms.", "The values leave out spin–orbit coupling.", "The remaining notes are on the crystal's structure and ground state.", "The gap of a halide in r²SCAN+rVV10 is typically 25 to 35% too narrow, by our tests."], "values": {"mean_charges_e": {"Cs": 0.88, "Hg": 1.09, "Cl": -0.64, "F": -0.79}, "mean_basin_volumes_Å3": {"Cs": 34.5, "Hg": 18.4, "Cl": 33.3, "F": 14.8}}, "structure": {"cell": {"a": 4.865, "c": 15.812}, "sites": [["Cs", "4e", 0, 0, 0.3784], ["Hg", "2a", 0, 0, 0], ["Cl", "4e", 0, 0, 0.1578], ["F", "4c", 0, 0.5, 0]], "relaxed_in": "r²SCAN+rVV10", "starting_structure": "a calculated one, made by putting other elements into a structure from the Materials Project or the Crystallography Open Database and relaxing it with the learned potential PET-OMat"}, "ground_state": {"method": "r²SCAN+rVV10", "program": "our DFT code", "energy_above_hull_meV_per_atom": 0, "magnetic_order": "none"}, "run_times": {"this_property": ["Our DFT code, r²SCAN+rVV10 single point with Bader charges (7 atoms, 243 k-points): 18 s on 4 vCPUs (Intel Xeon)."]}}